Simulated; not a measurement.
{"formula": "C2H4ONF", "space_group": "P-1", "property": "electric field gradients and quadrupole couplings", "method": {"name": "r²SCAN+rVV10", "program": "dft", "known_error": "In our tests on 74 crystals, 83 quadrupole couplings of various elements lay typically 10% from the measured ones, and within 25% four times in five, though small ones can be far off."}, "notes": ["The gradients are for atoms at rest. Vzz is the tensor's principal value of largest size. A coupling is the size of eQVzz/h, for the isotope's tabulated quadrupole moment Q (Stone, IAEA, INDC(NDS)-0833, 2021). A site's number counts its element's sites in the structure's order.", "Our tests had no ²H, and no ¹⁴N in a molecule. Where water or a CH₃, NH₃ or NH₄ group turns, a measured coupling is an average, and can be far smaller.", "The remaining notes are on the crystal's structure and ground state.", "In a crystal of molecules, the gap in r²SCAN+rVV10 was typically 35 to 45% narrower than by G₀W₀ in our tests."], "values": {"sites": {"C1": {"Vzz_1e21_V_per_m2": 3.9, "asymmetry": 0.35}, "C2": {"Vzz_1e21_V_per_m2": 5.72, "asymmetry": 0.2}, "H1": {"Vzz_1e21_V_per_m2": 2.68, "asymmetry": 0.1, "isotope": "2H", "quadrupole_coupling_size_MHz": 0.186, "highest_NQR_line_MHz": 0.144}, "H2": {"Vzz_1e21_V_per_m2": 2.58, "asymmetry": 0.11, "isotope": "2H", "quadrupole_coupling_size_MHz": 0.178, "highest_NQR_line_MHz": 0.138}, "H3": {"Vzz_1e21_V_per_m2": 2.97, "asymmetry": 0.18, "isotope": "2H", "quadrupole_coupling_size_MHz": 0.206, "highest_NQR_line_MHz": 0.163}, "H4": {"Vzz_1e21_V_per_m2": 3.29, "asymmetry": 0.15, "isotope": "2H", "quadrupole_coupling_size_MHz": 0.227, "highest_NQR_line_MHz": 0.179}, "O": {"Vzz_1e21_V_per_m2": -12.7, "asymmetry": 0.66, "isotope": "17O", "quadrupole_coupling_size_MHz": 7.83, "highest_NQR_line_MHz": 2.19}, "N": {"Vzz_1e21_V_per_m2": -5.64, "asymmetry": 0.34, "Vzz_axis": "at 90° to the line to its nearest atom, an H", "isotope": "14N", "quadrupole_coupling_size_MHz": 2.79, "highest_NQR_line_MHz": 2.33}, "F": {"Vzz_1e21_V_per_m2": 28.7, "asymmetry": 0.02}}}, "structure": {"cell": {"a": 5.056, "b": 4.983, "c": 6.488, "alpha": 100.65, "beta": 102.59, "gamma": 98.35}, "sites": [["C", "2i", 0.1553, 0.3877, 0.1983], ["C", "2i", 0.2635, 0.6719, 0.3453], ["H", "2i", 0.1513, 0.8211, 0.279], ["H", "2i", 0.2324, 0.6685, 0.5063], ["H", "2i", 0.2568, 0.0701, 0.0077], ["H", "2i", 0.4665, 0.6518, 0.8556], ["O", "2i", 0.0941, 0.7148, 0.8345], ["N", "2i", 0.3302, 0.2613, 0.1109], ["F", "2i", 0.4556, 0.2419, 0.6363]], "relaxed_in": "r²SCAN+rVV10", "starting_structure": "a measured one from the Crystallography Open Database"}, "ground_state": {"method": "r²SCAN+rVV10", "program": "dft", "energy_above_hull_meV_per_atom": 204, "magnetic_order": "none"}, "notes_on_the_results": {"notes": ["By Löwdin's projections, N's p orbital along the axis of Vzz holds 1.60 electrons, and the two across it 1.31 each on average. These counts move charge from anions to cations, so they compare only between sites with like neighbours, and to about 0.03 electron. In our tests such counts followed large changes of a gradient, but not always those of about 10%.", "The remaining notes are on the crystal's structure and ground state.", "Its volume ends 12% smaller and its cell's b ends 7% shorter than in the measured structure from which it began. The calculation leaves out thermal and zero-point expansion."]}, "run_times": {"this_property": ["r²SCAN+rVV10 single point with electric field gradients (18 atoms, 280 k-points): 10 s on 16 vCPUs (AMD EPYC).", "r²SCAN+rVV10 single point (18 atoms, 280 k-points): 10 s on 16 vCPUs (AMD EPYC).", "Together these used 5.3 vCPU-minutes."]}}